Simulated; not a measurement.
{"material": "ZrO2 with La on 9.38% of the cation sites and V on 9.38% of the cation sites, stress-free", "series": ["Fluorite oxides with 3 La on cation sites and 3 V on cation sites, in a cell of 32 formula units, stress-free: the host changes", "ZrO2 with 3 X on cation sites and 3 V on cation sites, in a cell of 32 formula units, stress-free: the element X changes", "ZrO2 with n La on cation sites and n V on cation sites, in a cell of 32 formula units, stress-free: the number n changes"], "method": "Plane-wave PAW DFT in our DFT code, with static nuclei, in a neutral periodic cell of 32 formula units, Zr26La3V3O64. Structures were searched with the learned potential PET-MAD, which also proposed the steps, and relaxed on r²SCAN+rVV10's forces at the k-point (¼, ¼, ¼). Values in r²SCAN, PBEsol and LDA are each relaxed again in that functional, on its own lattice, and HSE06's are single points on the r²SCAN+rVV10 structures. Energies, gaps and charges are taken on four k-points that include Γ, after a search for lower electronic states, which also tries spin in the main method, and in the others if the gap is narrow. A gap is between the last filled and the first empty level there, a defect's included. The smooth cutoff is centred at 570 eV, or 510 eV in HSE06. The cell's edges are free and its angles held, but for the monoclinic phase's own. The polar phase's long axis is a, its polar and spacer layers alternate along b, and its polar axis is c. Space groups are those of the pure oxides. Each phase was tested for a plateau by relaxing its atoms further, towards 0.001 eV/Å, and then its cell if they moved, and any fall of over 0.5 meV per formula unit was kept. The cations are in one fixed quasi-random arrangement. Coordinations are Hoppe's effective ones, with their weighted bond lengths. The search for the tetragonal phase leans against forms in which Hf and Zr lose their eighth bond, and of two searches for a sevenfold phase, one that keeps it whole is preferred to one that half collapses. Two cells' levels are lined up by the mean electrostatic potential at their O atoms. There is no vibrational, surface or interface energy.", "known_errors": ["The checks against measurements give mean differences, for r²SCAN+rVV10 unless another method is named. Our marks were set beforehand. A value's is in brackets, and changes between compositions or stresses have to be within 50% of their size, with 80% going the right way.", "The polar phase's lattice constants, against measured ones of HfO2 with Ce, Y or Zr and of ZrO2: 0.6% off on 16 values (mark 1%). This met our marks.", "The HSE06 gap, against a film of Hf0.5Zr0.5O2: 6% too high on 1 value (mark 10%). This met our marks.", "The tetragonal phase's energy over the monoclinic's at 0 K, against the heats of that change in hot HfO2 and ZrO2: 28% too high on 2 values (mark 30%); the change is 98% off. This missed our marks.", "Whether the dopants with which one lab found a high remanent polarisation (Y, La, Sr, Ba, Nd, Sm and Er) favour polar over monoclinic HfO2, at 6.25%, more than those with a low one (Al, Ga, In, Mg, Co and Ni): 42 of 42 pairs go the right way. This met our marks. The order within either group wasn't tested.", "Which way HfO2's phases move with more Y, Sr, Ba, Mg or Ce, against experiment: 5 of 6 go the right way. This met our marks. The wrong one is Mg's.", "Other dopants weren't checked, nor the effects of vacancies or strain.", "VASP's r²SCAN+rVV10 differs by 6% on 23 energies (of 36 meV per formula unit on average).", "In undoped crystals, on 33 energies (of 47 meV per formula unit on average), the differences from the RPA are 6% for r²SCAN+rVV10, 33% for r²SCAN, 13% for PBEsol, 35% for LDA and 50% for HSE06.", "A doped cell's stress-free phases are searched twice, the second time harder. So a lower form may remain.", "Another quasi-random arrangement of the dopants changed 84 energies between phases by 24% on average, and 28 meV per formula unit at most."], "doubts": ["Some of these results are doubtful; see the notes after them."], "energy_over_the_polar_phase_meV_per_formula_unit": {"monoclinic (P2₁/c)": {"r²SCAN+rVV10": 19.4, "r²SCAN": 9.4, "PBEsol": 2.7, "LDA": 12.5, "HSE06": 1.1, "methods_agree_on_the_sign": "too close to tell"}, "antipolar orthorhombic (Pbca)": {"r²SCAN+rVV10": 33.0, "r²SCAN": 44.0, "PBEsol": 32.3, "LDA": 21.0, "HSE06": 57.2, "methods_agree_on_the_sign": "yes"}, "tetragonal (P4₂/nmc)": {"r²SCAN+rVV10": -47.3, "r²SCAN": -41.0, "PBEsol": -42.5, "LDA": -54.4, "HSE06": -40.4, "methods_agree_on_the_sign": "yes"}}, "lowest_of_these": {"r²SCAN+rVV10": "tetragonal", "r²SCAN": "tetragonal", "PBEsol": "tetragonal", "LDA": "tetragonal", "HSE06": "tetragonal"}, "r²SCAN+rVV10_over_the_polar_phase_in_two_other_quasi_random_arrangements_searched_once_meV_per_formula_unit": ["no polar phase was found", "no polar phase was found"], "changes": {"from": "ZrO2, stress-free", "the monoclinic (P2₁/c) phase's energy over the polar phase's, in meV per formula unit": {"r²SCAN+rVV10": 53.6, "r²SCAN": 59.8, "PBEsol": 55.4, "LDA": 52.0, "HSE06": 63.8, "methods_agree_on_the_sign": "yes"}, "the antipolar orthorhombic (Pbca) phase's energy over the polar phase's, in meV per formula unit": {"r²SCAN+rVV10": 46.8, "r²SCAN": 54.0, "PBEsol": 43.5, "LDA": 34.2, "HSE06": 64.6, "methods_agree_on_the_sign": "yes"}, "the tetragonal (P4₂/nmc) phase's energy over the polar phase's, in meV per formula unit": {"r²SCAN+rVV10": -74.1, "r²SCAN": -71.4, "PBEsol": -68.5, "LDA": -64.5, "HSE06": -72.1, "methods_agree_on_the_sign": "yes"}, "the polar phase's gap, in eV": {"r²SCAN+rVV10": -2.04, "r²SCAN": -1.93, "PBEsol": -1.81, "LDA": -2.0, "HSE06": -1.98, "methods_agree_on_the_sign": "yes"}, "the polar phase's last filled and first empty levels, in eV": {"HSE06": [0.05, -1.93]}}, "phases": {"polar orthorhombic (Pca2₁)": {"search": "PET-MAD relaxed 59 starts, of which 58 kept this phase, and r²SCAN+rVV10 refined 4.", "r²SCAN+rVV10": {"a_b_c_A": [5.383, 5.085, 5.134], "volume_per_cation_site_A3": 35.14, "by_element": {"La": {"coordination": 6.8, "bond_A": 2.391, "bader_charge_e": 2.15}, "Zr": {"coordination": 6.2, "bond_A": 2.131, "bader_charge_e": 2.68}, "V": {"coordination": 4.4, "bond_A": 1.805, "bader_charge_e": 2.34}, "O": {"coordination": 2.9, "bond_A": 2.085, "bader_charge_e": -1.3}}, "mean_anion_shifts_from_fluorite_A": {"tetragonal_along_a": 0.389, "polar_along_c": 0.187, "antipolar_along_c": 0.246}, "rms_shift_from_the_pure_phase_A": 0.29}, "r²SCAN": {"a_b_c_A": [5.419, 5.099, 5.147]}, "PBEsol": {"a_b_c_A": [5.365, 5.074, 5.12]}, "LDA": {"a_b_c_A": [5.294, 5.032, 5.082]}, "gap_eV": {"r²SCAN+rVV10": 2.36, "r²SCAN": 2.47, "PBEsol": 2.06, "LDA": 1.9, "HSE06": 3.54}}, "monoclinic (P2₁/c)": {"search": "PET-MAD relaxed 51 starts, of which 51 kept this phase, and r²SCAN+rVV10 refined 2.", "r²SCAN+rVV10": {"a_b_c_A": [5.395, 5.154, 5.209], "angles_deg": [90.0, 90.0, 97.3], "volume_per_cation_site_A3": 35.92, "by_element": {"La": {"coordination": 6.4, "bond_A": 2.358, "bader_charge_e": 2.14}, "Zr": {"coordination": 6.3, "bond_A": 2.134, "bader_charge_e": 2.68}, "V": {"coordination": 4.3, "bond_A": 1.805, "bader_charge_e": 2.35}, "O": {"coordination": 2.9, "bond_A": 2.088, "bader_charge_e": -1.3}}}, "r²SCAN": {"a_b_c_A": [5.43, 5.176, 5.213], "angles_deg": [90.0, 90.0, 97.5]}, "PBEsol": {"a_b_c_A": [5.379, 5.15, 5.207], "angles_deg": [90.0, 90.0, 98.0]}, "LDA": {"a_b_c_A": [5.305, 5.101, 5.178], "angles_deg": [90.0, 90.0, 97.8]}, "gap_eV": {"r²SCAN+rVV10": 2.43, "r²SCAN": 2.48, "PBEsol": 2.13, "LDA": 2.05, "HSE06": 3.55}, "last_filled_and_first_empty_levels'_shifts_from_the_polar_phase_eV": {"HSE06": [-0.03, -0.02]}}, "antipolar orthorhombic (Pbca)": {"search": "PET-MAD relaxed 51 starts, of which 51 kept this phase, and r²SCAN+rVV10 refined 4.", "r²SCAN+rVV10": {"a_b_c_A": [5.288, 5.065, 5.12], "volume_per_cation_site_A3": 34.29, "by_element": {"La": {"coordination": 6.9, "bond_A": 2.393, "bader_charge_e": 2.15}, "Zr": {"coordination": 6.6, "bond_A": 2.147, "bader_charge_e": 2.68}, "V": {"coordination": 4.2, "bond_A": 1.817, "bader_charge_e": 2.33}, "O": {"coordination": 3.0, "bond_A": 2.102, "bader_charge_e": -1.3}}}, "r²SCAN": {"a_b_c_A": [5.316, 5.087, 5.141]}, "PBEsol": {"a_b_c_A": [5.274, 5.055, 5.108]}, "LDA": {"a_b_c_A": [5.222, 5.01, 5.058]}, "gap_eV": {"r²SCAN+rVV10": 1.67, "r²SCAN": 1.78, "PBEsol": 1.47, "LDA": 1.39, "HSE06": 2.79}, "last_filled_and_first_empty_levels'_shifts_from_the_polar_phase_eV": {"HSE06": [0.35, -0.39]}}, "tetragonal (P4₂/nmc)": {"search": "PET-MAD relaxed 75 starts, of which 75 kept this phase, and r²SCAN+rVV10 refined 4.", "r²SCAN+rVV10": {"a_b_c_A": [5.163, 5.23, 5.135], "volume_per_cation_site_A3": 34.67, "by_element": {"La": {"coordination": 7.7, "bond_A": 2.425, "bader_charge_e": 2.16}, "Zr": {"coordination": 6.4, "bond_A": 2.142, "bader_charge_e": 2.69}, "V": {"coordination": 4.0, "bond_A": 1.75, "bader_charge_e": 2.32}, "O": {"coordination": 2.8, "bond_A": 2.077, "bader_charge_e": -1.3}}, "rms_shift_from_the_pure_phase_A": 0.29, "share_of_Hf_and_Zr_with_eight_bonds_of_those_that_vacancies_allow": 0.69}, "r²SCAN": {"a_b_c_A": [5.176, 5.255, 5.149]}, "PBEsol": {"a_b_c_A": [5.154, 5.208, 5.123]}, "LDA": {"a_b_c_A": [5.114, 5.149, 5.082]}, "gap_eV": {"r²SCAN+rVV10": 2.57, "r²SCAN": 2.62, "PBEsol": 2.28, "LDA": 2.2, "HSE06": 3.73}, "last_filled_and_first_empty_levels'_shifts_from_the_polar_phase_eV": {"HSE06": [0.03, 0.23]}}, "non-polar orthorhombic (Pbcn)": {"search": "PET-MAD relaxed 27 starts, of which 0 kept this phase, and r²SCAN+rVV10 refined 2.", "not_found": "In r²SCAN+rVV10 it relaxed to a structure nearer to the tetragonal phase. It ended 0.35 Å rms from the pure tetragonal phase, with 3 atoms over 0.7 Å from its sites, and 21% of the way to the polar phase. That end lies at -1.2 meV per formula unit from the polar phase."}}, "r²SCAN+rVV10_structure_of_the_polar_phase": {"cell_A": [[10.766, 0.0, 0.0], [0.0, 10.17, 0.0], [0.0, 0.0, 10.268]], "fractional_positions": {"La": "0.0027 0.0089 0.0109; 0.4932 0.2575 0.2488; 0.5027 0.5144 0.4990", "Zr": "0.0175 0.9968 0.5010; 0.9994 0.2477 0.2667; 0.9889 0.2423 0.7491; 0.0141 0.5059 0.0044; 0.0149 0.4974 0.5009; 0.9968 0.7386 0.2512; 0.9792 0.7372 0.7390; 0.2424 0.0109 0.2466; 0.2346 0.0044 0.7551; 0.2612 0.2434 0.9926; 0.2692 0.2272 0.5059; 0.2320 0.5118 0.7564; 0.2626 0.7425 0.0121; 0.2600 0.7422 0.4996; 0.5159 0.0201 0.9951; 0.5163 0.9939 0.4952; 0.4813 0.2446 0.7526; 0.5129 0.5305 0.9838; 0.5007 0.7546 0.2328; 0.7379 0.0194 0.2466; 0.7524 0.9894 0.7592; 0.7607 0.2605 0.9902; 0.7688 0.2186 0.5108; 0.7371 0.5041 0.7366; 0.7772 0.7547 0.9957; 0.7671 0.7336 0.4756", "V": "0.2183 0.4995 0.2649; 0.4613 0.7587 0.7575; 0.7208 0.4890 0.2641", "O": "0.1442 0.1591 0.1381; 0.1179 0.1341 0.3815; 0.1395 0.1328 0.6292; 0.1222 0.1556 0.8734; 0.0566 0.4190 0.1870; 0.1743 0.3931 0.4054; 0.0745 0.3999 0.6685; 0.1760 0.4110 0.9288; 0.1594 0.6257 0.1417; 0.1024 0.6328 0.3817; 0.1407 0.6350 0.6249; 0.0982 0.6438 0.8783; 0.0940 0.8917 0.1830; 0.1831 0.9004 0.4245; 0.0719 0.8966 0.6674; 0.1854 0.8999 0.9184; 0.3776 0.1156 0.1164; 0.3670 0.0835 0.3823; 0.3945 0.1058 0.6267; 0.3631 0.1098 0.8731; 0.2989 0.3899 0.1764; 0.4172 0.3218 0.4430; 0.3189 0.3490 0.6803; 0.4274 0.3502 0.9330; 0.4071 0.6346 0.1116; 0.3285 0.5957 0.3543; 0.3839 0.6285 0.6458; 0.3462 0.6142 0.8827; 0.3347 0.8575 0.1650; 0.4353 0.8185 0.4243; 0.3171 0.8490 0.6697; 0.4286 0.8487 0.9029; 0.6463 0.1480 0.1146; 0.6234 0.1309 0.3851; 0.6485 0.1011 0.6263; 0.6085 0.1530 0.8752; 0.5814 0.4513 0.1715; 0.6900 0.3814 0.3883; 0.5859 0.3811 0.6705; 0.6755 0.4223 0.9181; 0.6353 0.6744 0.0843; 0.6258 0.6374 0.3400; 0.6676 0.6192 0.5957; 0.5755 0.6450 0.8239; 0.5722 0.9253 0.1692; 0.6738 0.8929 0.4052; 0.5548 0.8630 0.6735; 0.6699 0.9111 0.9209; 0.8788 0.1584 0.1412; 0.8691 0.0963 0.3825; 0.8975 0.1053 0.6278; 0.8513 0.1280 0.8696; 0.8131 0.4077 0.1552; 0.9281 0.3342 0.4313; 0.8254 0.3409 0.6673; 0.9281 0.3537 0.9170; 0.9193 0.6539 0.0945; 0.8530 0.5946 0.3444; 0.8970 0.6054 0.6097; 0.8474 0.6176 0.8598; 0.8374 0.8780 0.1521; 0.9328 0.8362 0.4139; 0.8165 0.8441 0.6438; 0.9010 0.8660 0.8723"}}, "notes_on_the_results": {"doubts": ["The cell that is listed as the polar phase is strongly distorted, and lies 27% of the way to the tetragonal phase. The other energies count from it.", "The cell that is listed as tetragonal is so only on average. It has distorted with the cell's own period, and only 69% of the Hf and Zr that could have eight bonds keep them. An undistorted tetragonal phase would lie higher."]}, "run_times": ["one phase's search with PET-MAD, and its r²SCAN+rVV10 relaxations in our DFT code, 20 runs (96 atoms): 136 to 666 s each on 8 vCPUs (AMD EPYC, AMD EPYC 9755, Intel Xeon).", "tighter r²SCAN+rVV10 relaxations of the phases in our DFT code, 9 runs (96 atoms): 56 to 92 s each on 8 vCPUs (AMD EPYC 9755, Intel Xeon 6975P-C).", "r²SCAN+rVV10 single points in our DFT code, with a search for lower electronic states and Bader charges (96 atoms): 2,381 s on 8 vCPUs (AMD EPYC 9755).", "the phases, bands and saddle relaxed again in r²SCAN, in our DFT code, with steps from PET-MAD (96 atoms): 2,347 s on 8 vCPUs (AMD EPYC 9755).", "tighter r²SCAN relaxations of the phases in our DFT code (96 atoms): 200 s on 8 vCPUs (AMD EPYC 9755).", "r²SCAN single points in our DFT code, with a search for lower electronic states (96 atoms): 764 s on 8 vCPUs (AMD EPYC 9755).", "the phases, bands and saddle relaxed again in PBEsol, in our DFT code, with steps from PET-MAD (96 atoms): 1,119 s on 8 vCPUs (AMD EPYC 9755).", "tighter PBEsol relaxations of the phases in our DFT code (96 atoms): 186 s on 8 vCPUs (AMD EPYC 9755).", "PBEsol single points in our DFT code, with a search for lower electronic states (96 atoms): 127 s on 8 vCPUs (AMD EPYC 9755).", "the phases, bands and saddle relaxed again in LDA, in our DFT code, with steps from PET-MAD (96 atoms): 1,571 s on 8 vCPUs (AMD EPYC 9755).", "tighter LDA relaxations of the phases in our DFT code (96 atoms): 211 s on 8 vCPUs (AMD EPYC 9755).", "LDA single points in our DFT code, with a search for lower electronic states (96 atoms): 119 s on 8 vCPUs (AMD EPYC 9755).", "HSE06 single points in our DFT code, with a search for lower electronic states (96 atoms): 64 s on one H100."]}